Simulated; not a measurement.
{"formula": "Ni2In3", "space_group": "P-3m1", "property": "phonon-limited electrical resistivity", "method": {"name": "Harmonic phonons and their coupling to the electrons by linear response in r²SCAN, without spin–orbit coupling, and then the Boltzmann equation, whose result our own script scales to the converged plasma energy", "program": "dft", "known_error": "In our tests it gave 0.35 to 1.6 times the measured resistivities of 37 compounds, and typically 0.85 times."}, "notes": ["The mesh of phonons stands for a supercell 13 Å wide. The electrons' smearing of 0.4 eV, with which the phonons were calculated, can hide a weak charge-density wave. For the sums over the Fermi surface, the phonons and their coupling were interpolated onto a much denser mesh.", "The resistivity that is given without an axis is the inverse of the conductivity's mean over directions, the mean free path is a mean too, and the plasma energy a root mean square.", "The wire is a square one along the best of three directions at right angles, whose walls scatter every electron diffusely. Wires in other directions may differ: in our two tests on cubic metals, they gave up to 7% more in NiAl, and about twice as much in ReO₃.", "In our tests on 20 superconductors, λ in r²SCAN was typically 1.5 times the value inferred from experiment."], "values": {"resistivity_300K_microohm_cm": 7.2, "resistivity_by_axis_300K_microohm_cm": {"a": 6.4, "c": 9.5}, "resistivity_rise_300K_percent_per_K": 0.36, "resistivity_77K_microohm_cm": 1.2, "resistivity_of_8nm_wire_along_best_of_three_axes_300K_microohm_cm": 20, "current_weighted_mean_free_path_300K_nm": 22, "drude_lifetime_300K_fs": 25, "electronic_thermal_conductivity_by_wiedemann_franz_300K_W_per_m_K": 100, "plasma_energy_eV": 5.2, "plasma_energy_by_axis_eV": {"a": 5.5, "c": 4.3}, "root_mean_square_fermi_speed_1e6_m_per_s": 0.76, "states_of_both_spins_at_fermi_level_per_eV_per_atom": 0.31, "electron_phonon_coupling_lambda": 0.16, "transport_electron_phonon_coupling": 0.17, "phonon_energy_below_which_half_of_the_transport_coupling_lies_meV": 16, "phonon_energy_below_which_half_of_the_resistivity_at_77K_lies_meV": 14}, "structure": {"cell": {"a": 4.384, "c": 5.286}, "sites": [["Ni", "2d", "1/3", "2/3", 0.1414], ["In", "1a", 0, 0, 0], ["In", "2d", "1/3", "2/3", 0.6466]], "relaxed_in": "r²SCAN", "starting_structure": "a measured one from the Crystallography Open Database"}, "ground_state": {"method": "r²SCAN", "program": "dft", "energy_above_hull_meV_per_atom": 0, "magnetic_order": "none"}, "notes_on_the_results": {"notes": ["In μΩ cm, the resistivity is 1207 times the transport coupling, λ_tr, over the square of the plasma energy in eV, times 0.97 for how fully 300 K excites the phonons, and times 0.98 for the rest: the current favours the states that scatter least, and the bands change within kT of the Fermi level. The rise with temperature and the value at 77 K are by Ziman's formula, which at 77 K lay 10 to 80% above the full Boltzmann equation in our tests.", "The mean free path isn't scaled to the converged plasma energy, and its convergence with the mesh for the Fermi surface wasn't checked. With an eighth of the points on the mesh for the Fermi surface, the resistivity comes out 2% lower, and changes by up to 2% along single directions, and the wire's differs by under 1%. The full mesh's density of states is within 3% of the converged one. The phonons' own mesh wasn't refined. At q = (0.5, 0, 0) and q = (0.5, 0, 0.5) in the reciprocal axes of the cell that is given, where a distortion would double the primitive cell, the phonons are merely interpolated, so an instability there could be missed."]}, "run_times": {"this_property": ["r²SCAN single point, 2 runs (5 atoms): 2 s (135 k-points) and 13 s (1,152 k-points) on 4 vCPUs.", "r²SCAN relaxation, 2 runs (5 atoms, 4 steps): 14 s (525 k-points) and 26 s (1,152 k-points) on 4 vCPUs (Intel Xeon).", "r²SCAN DFPT electron–phonon coupling with its ground state, Boltzmann resistivity and Eliashberg equations (5 atoms, 486 k-points, 18-point q-mesh, 9,216-point fine k- and q-mesh): 18 min on 60 vCPUs (Intel Xeon).", "Together these used 18 vCPU-hours."]}}